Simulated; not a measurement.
{"material": "amorphous Zr₃₆Hf₃₃Ta₃₁ oxide", "family": "amorphous high-κ oxides", "design": {"base": "Hf", "second": "Zr", "second_percent": 36, "third": "Ta", "third_percent": 31, "fourth": null, "fourth_percent": 0, "nitrogen": 0}, "nominal_atomic_percent": {"Hf": 10.46, "O": 68.3, "Ta": 9.83, "Zr": 11.41}, "method": "One cell of this glass, which learned potentials quenched from the melt and DFT then relaxed. One cell's values scatter about the glass's. Springs kept the hot anions from pairing. So fast a quench leaves more disorder than a real glass has, and the composition may really crystallise or unmix. VASP then calculated the cells in r²SCAN+rVV10 at one k-point, without spin. A cell counts as relaxed if no force is over 0.15 eV/Å. A learned potential proposes how the ions follow a strain or a field, and directions in which it slides are pinned. That can leave one cell's modulus a fifth too high. The moduli are Voigt's averages, an upper bound. Neighbours are counted within 1.32 times the cation's usual distance to its three nearest anions, and their means are over the cations. The mean bond length averages each kind of bond's median. The formation energy is from the elements' crystals and molecules, whose runs had their own cutoff and k-meshes, with no correction. The electrons' responses are plain r²SCAN's. The spectrum is of independent electrons on a finer mesh, with the empty bands raised by HSE06's shift. Tauc's line is fitted where α is 30,000 to 200,000 per cm, and no gap is given where it ends well below the cells' lowest transitions. The index is at 633 nm, from ε∞ in a finite field, with that spectrum's dispersion.", "check_against_measurements": {"summary": "Against measurements on dense films and bulk glasses of oxides and oxynitrides, this method's mean error, and its root-mean-square error in a change, were: density 1% low and 5% (45 cases); Young's modulus 18% low and 21% (29 cases); index 1% high and 3% (34 cases); dielectric constant κ 3% low and 37% (76 cases); Tauc gap 13% low and 23% (31 cases, and 1 with no value). Over amorphous materials of all sorts, they were 1% high and 2% for 50 bond lengths, and 1% high and 13% for 53 coordination numbers. No formation energy or thermal conductivity was compared.", "properties": {"density": {"bar": "met", "least_change_taken_as_resolved": "12%"}, "Young's modulus": {"bar": "missed, with an error in a change of 21% (23% among films), against a bar of 11% and 64% for predicting no change", "least_change_taken_as_resolved": "26%"}, "refractive index": {"bar": "missed, with an error in a change of 4.1% among films, against a bar of 3.5% and 19% for predicting no change", "least_change_taken_as_resolved": "7%"}, "dielectric constant κ": {"bar": "missed, with an error in a change of 37% (45% among films), against a bar of 15% and 90% for predicting no change", "least_change_taken_as_resolved": "57%"}, "Tauc gap": {"bar": "missed, with an error in a change of 23%, against a bar of 9% and 39% for predicting no change", "least_change_taken_as_resolved": "26%"}, "mean bond length": {"bar": "missed, with an error in a change of 2.7% among films, against a bar of 2% and 22% for predicting no change", "least_change_taken_as_resolved": "4%"}, "mean coordination number": {"bar": "missed, with an error in a change of 13% (15% among films), against a bar of 10% and 69% for predicting no change", "least_change_taken_as_resolved": "17%"}}}, "known_limit": "In the comparison with measurements, five of nine films with much La or Zr had a calculated κ of 1.6 to 1.8 times the measured one, though two of LaLuO₃ had a third too little. So a rise in κ that comes from adding either may not be real.", "atoms_in_the_cell": {"Hf": 11, "O": 71, "Ta": 10, "Zr": 12}, "density_g_per_cm3": 7.53, "youngs_modulus_gpa": 116.911, "mean_coordination": 6.212, "mean_bond_length_angstrom": 2.089, "formation_energy_ev_per_atom": -3.454, "static_dielectric_constant": 18.498, "refractive_index": 2.129, "tauc_gap_ev": 4.829, "bulk_modulus_gpa": 108.901, "shear_modulus_gpa": 44.248, "electronic_dielectric_constant": 4.373, "hse06_gap_between_levels_at_gamma_ev": 4.544, "failures": [], "structure_from_the_learned_potential": {"cubic_cell_side_angstrom": 11.032, "positions_angstrom": {"Hf": [[8.062, 8.371, 2.034], [10.158, 9.398, 8.313], [7.949, 6.925, 7.834], [0.833, 5.17, 1.593], [10.296, 3.884, 6.738], [8.021, 9.393, 5.427], [5.343, 4.88, 7.796], [5.074, 3.772, 4.054], [2.805, 2.385, 6.918], [10.465, 10.321, 2.877], [10.756, 1.6, 8.91]], "O": [[6.2, 8.299, 1.147], [8.035, 9.164, 7.612], [8.989, 2.172, 7.606], [8.668, 2.696, 2.054], [0.495, 5.441, 6.393], [9.212, 9.114, 3.816], [1.252, 9.971, 3.879], [6.503, 0.26, 7.543], [0.737, 10.299, 1.263], [9.479, 2.29, 10.384], [8.265, 6.712, 3.124], [9.584, 4.71, 3.561], [3.242, 0.72, 8.004], [5.764, 5.022, 5.606], [4.46, 3.415, 2.175], [4.602, 5.592, 9.654], [3.317, 6.626, 6.266], [9.7, 7.467, 8.526], [6.296, 1.246, 1.67], [10.088, 4.965, 0.903], [1.038, 7.899, 5.338], [0.69, 9.327, 9.904], [4.7, 9.759, 8.563], [8.475, 3.045, 5.239], [3.004, 9.666, 6.679], [6.909, 10.614, 10.398], [8.681, 5.295, 6.649], [1.18, 1.868, 10.254], [5.762, 6.801, 7.41], [3.146, 3.194, 4.835], [4.294, 6.709, 0.92], [2.598, 1.184, 2.201], [2.639, 8.51, 1.775], [4.857, 1.759, 6.493], [10.073, 4.17, 8.703], [7.544, 0.265, 5.005], [6.817, 7.955, 9.459], [4.219, 2.454, 10.721], [1.156, 6.795, 0.254], [6.65, 3.336, 7.743], [0.834, 2.677, 7.476], [4.529, 10.092, 2.178], [5.436, 6.799, 3.554], [7.001, 2.319, 10.404], [7.257, 5.412, 9.128], [0.677, 10.957, 7.955], [7.518, 7.366, 5.662], [5.776, 9.252, 6.116], [9.509, 8.547, 0.464], [6.074, 2.153, 4.364], [6.87, 4.457, 3.308], [1.083, 8.508, 7.676], [6.537, 4.549, 0.626], [6.711, 9.269, 3.482], [1.732, 6.075, 3.174], [3.621, 3.996, 7.632], [1.833, 0.951, 5.534], [1.948, 5.984, 8.71], [4.5, 10.995, 4.74], [3.11, 8.124, 9.818], [1.148, 3.27, 2.163], [3.036, 10.768, 10.764], [2.289, 4.618, 0.238], [8.782, 10.659, 1.732], [0.125, 8.107, 2.454], [10.638, 1.172, 3.471], [3.576, 8.251, 4.073], [0.137, 3.169, 4.854], [7.952, 6.656, 0.685], [9.49, 10.957, 9.499], [10.048, 9.805, 6.246]], "Ta": [[1.714, 7.887, 3.6], [6.539, 9.767, 8.836], [4.678, 8.015, 2.316], [4.607, 10.856, 6.657], [5.675, 2.801, 0.765], [9.538, 2.811, 3.706], [2.768, 10.468, 1.48], [0.275, 8.49, 0.479], [1.617, 6.75, 6.994], [2.922, 6.352, 10.266]], "Zr": [[1.667, 2.172, 3.939], [6.994, 1.883, 6.337], [5.107, 7.411, 5.567], [2.495, 9.915, 8.835], [8.316, 5.0, 1.781], [6.195, 6.535, 10.813], [8.309, 0.852, 0.153], [2.374, 2.597, 0.512], [8.248, 3.513, 9.13], [7.824, 5.517, 4.761], [5.989, 0.169, 3.472], [1.097, 10.068, 5.967]]}}, "structure_relaxed_by_dft": {"cubic_cell_side_angstrom": 10.98, "positions_angstrom": {"Hf": [[8.007, 8.327, 2.068], [10.12, 9.387, 8.282], [7.935, 6.917, 7.822], [0.576, 5.066, 1.608], [10.27, 3.832, 6.624], [7.988, 9.363, 5.438], [5.3, 4.883, 7.789], [5.065, 3.806, 4.001], [2.82, 2.382, 6.885], [10.405, 10.233, 2.91], [10.692, 1.651, 8.851]], "O": [[6.14, 8.288, 1.158], [8.028, 9.125, 7.589], [8.899, 2.149, 7.459], [8.636, 2.573, 1.976], [0.461, 5.431, 6.36], [9.151, 9.011, 3.825], [1.288, 9.899, 3.84], [6.528, 0.284, 7.5], [0.7, 10.245, 1.269], [9.407, 2.282, 10.328], [8.307, 6.618, 3.134], [9.883, 4.673, 3.155], [3.252, 0.73, 7.975], [5.757, 5.036, 5.572], [4.41, 3.417, 2.145], [4.538, 5.551, 9.639], [3.323, 6.58, 6.31], [9.691, 7.436, 8.526], [6.249, 1.258, 1.638], [9.91, 4.913, 0.58], [1.035, 7.84, 5.332], [0.667, 9.316, 9.867], [4.713, 9.746, 8.583], [8.557, 3.187, 5.08], [3.029, 9.61, 6.683], [6.865, 10.599, 10.424], [8.652, 5.265, 6.663], [1.163, 1.836, 10.191], [5.749, 6.793, 7.412], [3.191, 3.208, 4.815], [4.242, 6.655, 0.952], [2.613, 1.202, 2.208], [2.614, 8.444, 1.793], [4.875, 1.776, 6.485], [10.117, 3.949, 8.634], [7.556, 0.29, 4.952], [6.802, 7.955, 9.437], [4.158, 2.464, 10.617], [1.071, 6.729, 0.316], [6.618, 3.358, 7.687], [0.845, 2.621, 7.364], [4.487, 10.033, 2.22], [5.446, 6.728, 3.554], [6.956, 2.353, 10.329], [7.229, 5.413, 9.122], [0.691, 10.912, 7.905], [7.495, 7.338, 5.659], [5.785, 9.222, 6.127], [9.4, 8.534, 0.452], [6.059, 2.185, 4.332], [6.911, 4.416, 3.272], [1.092, 8.469, 7.665], [6.455, 4.557, 0.617], [6.659, 9.203, 3.513], [1.646, 5.989, 3.122], [3.583, 4.016, 7.583], [1.889, 0.939, 5.486], [1.884, 5.917, 8.723], [4.514, 10.955, 4.737], [3.047, 8.062, 9.817], [0.953, 3.145, 2.131], [3.007, 10.717, 10.763], [2.185, 4.575, 0.317], [8.704, 10.576, 1.794], [0.078, 8.08, 2.443], [10.62, 1.128, 3.514], [3.542, 8.14, 4.081], [0.22, 3.182, 4.817], [7.864, 6.666, 0.715], [9.42, 10.925, 9.439], [10.02, 9.775, 6.198]], "Ta": [[1.674, 7.789, 3.575], [6.553, 9.775, 8.837], [4.644, 7.968, 2.337], [4.623, 10.837, 6.657], [5.613, 2.804, 0.714], [9.641, 2.822, 3.544], [2.715, 10.406, 1.532], [0.217, 8.441, 0.463], [1.604, 6.71, 7.001], [2.839, 6.282, 10.295]], "Zr": [[1.729, 2.168, 3.921], [7.045, 1.91, 6.282], [5.082, 7.389, 5.565], [2.495, 9.869, 8.833], [8.268, 4.984, 1.694], [6.117, 6.544, 10.762], [8.256, 0.894, 0.232], [2.333, 2.576, 0.514], [8.214, 3.53, 9.069], [7.753, 5.5, 4.77], [5.986, 0.193, 3.452], [1.134, 10.017, 5.952]]}}, "run_times": ["melt and quench on the learned potential PET-MAD-S 1.6 (with VASP's single points, to correct its pressure), 6 runs (98 to 104 atoms): 5,391 to 12,077 s each on 4 vCPUs (AMD EPYC).", "r²SCAN+rVV10 relaxation in VASP, 6 runs (98 to 104 atoms): 454 to 2,474 s each on 16 vCPUs (AMD EPYC, Intel Xeon).", "r²SCAN response to a field in VASP, 4 runs (98 to 104 atoms): 1,795 to 2,354 s each on 16 vCPUs (AMD EPYC).", "r²SCAN+rVV10 force constants in VASP, 4 runs (98 to 104 atoms): 612 to 1,220 s each on 16 vCPUs (AMD EPYC).", "r²SCAN+rVV10 elastic constants in VASP, 6 runs (98 to 104 atoms): 1,059 to 1,861 s each on 16 vCPUs (AMD EPYC, Intel Xeon).", "HSE06 levels in VASP, 4 runs (98 to 104 atoms): 232 to 695 s each on 16 vCPUs (AMD EPYC).", "r²SCAN optical spectrum in VASP, 4 runs (98 to 104 atoms): 545 to 2,161 s each on 16 vCPUs (AMD EPYC, Intel Xeon)."]}